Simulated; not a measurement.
{"formula": "CaMg2", "space_group": "P6_3/mmc", "property": "relaxed structure and ground state", "method": {"name": "revPBE+D3", "program": "dft", "in_general": "The crystal is relaxed with density functional theory in a plane-wave PAW code, using revPBE+D3, with spin. That is revPBE, a GGA functional, with the D3(BJ) correction for dispersion forces. DFT starts from a learned potential's guess (PET-MAD or PET-OMat) where that lies near the starting structure, and from the starting structure too where the guess goes far. A few collinear magnetic orders are tried wherever a moment survives, and the relaxation keeps the starting symmetry unless such an order lowers it. All this is at 0 K, for perfectly ordered crystals, without zero-point energy, spin–orbit coupling or a Hubbard U."}, "structure": {"cell": {"a": 6.112, "c": 9.886}, "sites": [["Ca", "4f", "1/3", "2/3", 0.062], ["Mg", "2a", 0, 0, 0], ["Mg", "6h", 0.8311, 0.6622, 0.25]], "relaxed_in": "revPBE+D3", "starting_structure": "a measured one from the Crystallography Open Database", "before_relaxation": {"space_group": "P6_3/mmc", "cell": {"a": 6.261, "c": 10.157}, "sites": [["Ca", "4f", "1/3", "2/3", 0.0619], ["Mg", "2a", 0, 0, 0], ["Mg", "6h", 0.8313, 0.6626, 0.25]]}}, "values": {"volume_Å3_per_atom": 26.65, "density_g_per_cm3": 1.84, "formation_energy_eV_per_atom": -0.113, "band_gap_eV": 0.0, "magnetic_order": "none"}, "measured": ["Measured at an unlisted temperature: a = 6.261 Å and c = 10.157 Å (Amerioun et al., Inorganic Chemistry, 2003; COD 4313238). The relaxed volume is 7.2% smaller. In the measured cell, the relaxed fractional coordinates put every atom within 0.01 Å of its measured place."], "notes_on_the_results": {"notes": ["Relaxed CaMg₂: space group P6_3/mmc, 12 atoms in the primitive cell, 26.65 Å³ per atom, 1.84 g/cm³", "Neighbours: Ca has 12 Mg (3 at 3.54 and 9 at 3.58 Å) and 4 Ca (1 at 3.72 and 3 at 3.74 Å). Mg1 has 6 Mg at 3.05 Å and 6 Ca at 3.58 Å [icosahedron]. Mg2 has 6 Mg (2 at 3.02, 2 at 3.05 and 2 at 3.10 Å) and 6 Ca (2 at 3.54 and 4 at 3.58 Å) [icosahedron].", "Formation energy: −0.113 eV per atom, from fcc Ca (space group Fm-3m) and hcp Mg (space group P6_3/mmc).", "Magnetism: no moments. No lower state came from starting with parallel or opposed spins.", "Band gap (revPBE+D3): none, so it is a metal. The density of states at the Fermi level, averaged over about 0.1 eV, is 0.62 per eV per atom."]}, "run_times": {"this_calculation": ["revPBE+D3 single point, 8 runs (12 atoms): from 7 s (144 k-points, light settings) to 13 s (144 k-points, spin-polarised, light settings) on 4 vCPUs (AMD EPYC), summing to 80 s.", "revPBE+D3 single point, 2 runs (24 atoms, 72 k-points, spin-polarised, light settings): 7 to 16 s each on 16 vCPUs (AMD EPYC).", "revPBE+D3 relaxation (12 atoms, 144 k-points, 5 steps): 13 s on 4 vCPUs (AMD EPYC).", "revPBE+D3 relaxation (12 atoms, 320 k-points, 4 steps): 11 s on 16 vCPUs (AMD EPYC).", "revPBE+D3 single point with band energies (12 atoms, 196 k-points, bands at 88 k-points): 8 s on 16 vCPUs (AMD EPYC).", "s-dftd3, D3 dispersion energies at several volumes (12 atoms): 1 s on 4 vCPUs (AMD EPYC).", "Together these used 17 vCPU-minutes."]}}